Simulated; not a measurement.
{"formula": "C10H8CdN2O2S2", "space_group": "P2_1/c", "property": "orbital make-up of the electronic states", "method": {"name": "r²SCAN+rVV10, with Löwdin's projections of the states", "program": "our DFT code", "known_error": "In our tests on 61 crystals, our DFT code and VASP agreed within 0.05 eV on a centre and 1 point on a share nine times in ten, but another choice of orbitals often changes a share by 10 to 60% of itself, and typically moves a centre by 0.1 eV, or by 0.3 for an early metal's d and 0.7 for a metal's p."}, "notes": ["Our DFT code projects the states on free atoms' orbitals, made orthogonal by Löwdin's method, and our own script averages over energy, so counts and shares are approximate.", "A shell's centre is the mean energy of the middle 80% of its filled states, over all its element's atoms, and its marks are the means around their 10% and 90% points. Its count includes its share of the bonds, so a formally empty shell has one too.", "In our tests against measurement (in arXiv:1505.05245 and arXiv:2007.11150), r²SCAN put the d states of Zn and Cd 1.6 to 3.2 eV too high.", "Energies are from the valence-band top, and states are counted down to −12 eV, or −17 for Cd 4d. A shell may have gaps between its marks, so its centre is a mean and needn't be a level. Weight in a distant band can pull a mark far out, and the centre too.", "The shares of the highest filled and the lowest empty state are means over any states that are degenerate with them. Those within 0.3 eV can differ, since a flatter band nearby can outweigh that state.", "The rest of the states lies in shells that aren't named, such as most elements' outer s, or in no orbital, as between the atoms. Most metals' empty p shells aren't projected on, so their neighbours' counts and shares take in part of that weight.", "The remaining notes are on the crystal's structure and ground state.", "The gap in r²SCAN+rVV10 is typically 20 to 30% too narrow, by our tests."], "caution": "Some of these results are doubtful; see the notes after them.", "structure": {"cell": {"a": 9.93, "b": 3.749, "c": 14.427, "beta": 101.24}, "sites": [["N", "4e", 0.1539, 0.0127, 0.3728], ["H", "4e", 0.0662, 0.7445, 0.7493], ["H", "4e", 0.2855, 0.6868, 0.1938], ["H", "4e", 0.4828, 0.2417, 0.4452], ["H", "4e", 0.5023, 0.5718, 0.799], ["Cd", "2a", 0, 0, 0], ["C", "4e", 0.162, 0.6441, 0.7893], ["C", "4e", 0.2669, 0.1571, 0.4312], ["C", "4e", 0.2846, 0.6779, 0.7601], ["C", "4e", 0.3926, 0.1265, 0.401], ["C", "4e", 0.4027, 0.543, 0.818], ["O", "4e", 0.0311, 0.0156, 0.3972], ["S", "4e", 0.2541, 0.1461, 0.0363]], "relaxed_in": "r²SCAN+rVV10", "starting_structure": "a measured one from the Crystallography Open Database"}, "values": {"filled_shells": {"N 2p": {"electrons_per_atom": 2.4, "centre_eV": -6.9, "lower_mark_eV": -10.3, "upper_mark_eV": -1.9}, "H 1s": {"electrons_per_atom": 0.7, "centre_eV": -6.37, "lower_mark_eV": -9.5, "upper_mark_eV": -4.2}, "Cd 4d": {"electrons_per_atom": 10.0, "centre_eV": -7.21, "lower_mark_eV": -7.9, "upper_mark_eV": -6.3}, "C 2p": {"electrons_per_atom": 2.7, "centre_eV": -5.38, "lower_mark_eV": -9.4, "upper_mark_eV": -1.8}, "O 2p": {"electrons_per_atom": 4.6, "centre_eV": -3.59, "lower_mark_eV": -8.3, "upper_mark_eV": -0.9}, "S 3p": {"electrons_per_atom": 4.4, "centre_eV": -1.91, "lower_mark_eV": -5.5, "upper_mark_eV": -0.2}}, "shares_within_0.3_eV_of_the_valence_band_top_percent": {"S 3p": 62, "C 2p": 17, "O 2p": 11, "N 2p": 6, "Cd 4d": 1, "the rest": 2}, "shares_within_0.3_eV_of_the_conduction_band_bottom_percent": {"C 2p": 63, "N 2p": 20, "O 2p": 5, "S 3p": 4, "H 1s": 1, "the rest": 7}, "shares_of_the_highest_filled_state_percent": {"S 3p": 66, "C 2p": 15, "O 2p": 11, "N 2p": 6, "Cd 4d": 1, "the rest": 2}, "shares_of_the_lowest_empty_state_percent": {"C 2p": 64, "N 2p": 16, "O 2p": 6, "S 3p": 3, "the rest": 11}}, "ground_state": {"method": "r²SCAN+rVV10", "program": "our DFT code", "energy_above_hull_meV_per_atom": 351, "magnetic_order": "none"}, "notes_on_the_results": {"notes": ["What a shell has below the lowest energy that is counted, as in the 2s bands of N, O and F, is left out, so its count can be short. That limit may run through a band here, so the marks and centres of N 2p may depend on it."]}, "run_times": {"this_property": ["Our DFT code, r²SCAN+rVV10 single point with density of states (50 atoms, 63 k-points, 360-point k-mesh for the density of states): 80 s on 16 vCPUs (AMD EPYC)."]}}